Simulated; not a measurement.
{"formula": "CoPtO2", "space_group": "R-3m", "property": "orbital make-up of the electronic states", "method": {"name": "r²SCAN+U (U = 2.3 eV on Co), with Löwdin's projections of the states", "program": "our DFT code", "known_error": "In our tests on eleven compounds of Cr to Ni, VASP's U, which acts on other orbitals than our DFT code's, gave the d states 1 to 9 points more of the valence edge, in one made the lowest empty state another band's, and moved the d states' centre up by up to 0.4 eV and the anion's p down by up to 0.6 in the five where those were compared, while another choice of orbitals often changes a share by 10 to 60% of itself."}, "notes": ["Our DFT code projects the states on free atoms' orbitals, made orthogonal by Löwdin's method, and our own script averages over energy, so counts and shares are approximate.", "A shell's centre is the mean energy of the middle 80% of its filled states, over all its element's atoms, and its marks are the means around their 10% and 90% points. Its count includes its share of the bonds, so a formally empty shell has one too.", "What a shell has below the lowest energy that is counted, as in the 2s bands of N, O and F, is left out, so its count can be short.", "Energies are from the Fermi level, and states are counted down to −12 eV. A shell may have gaps between its marks, so its centre is a mean and needn't be a level. Weight in a distant band can pull a mark far out, and the centre too.", "The U lowers the filled states of the shell that it acts on and raises the empty ones, so these figures depend on its size.", "Densities of states are of both spins, and are converged to about 5%, except beside narrow peaks and in dips. Those at the Fermi level are averaged over about 0.1 eV, so beside a steep edge they take in its tail.", "The rest of the states lies in shells that aren't named, such as most elements' outer s, or in no orbital, as between the atoms. Most metals' empty p shells aren't projected on, so their neighbours' counts and shares take in part of that weight.", "These states are calculated without spin–orbit coupling, which would split Pt 5d."], "caution": "The crystal's structure or ground state is in some doubt; see the notes after the results.", "values": {"filled_shells": {"Co 3d": {"electrons_per_atom": 7.2, "centre_eV": -3.93, "lower_mark_eV": -7.4, "upper_mark_eV": -2.5}, "Pt 5d": {"electrons_per_atom": 8.6, "centre_eV": -3.37, "lower_mark_eV": -6.6, "upper_mark_eV": -1.3}, "O 2p": {"electrons_per_atom": 4.9, "centre_eV": -6.27, "lower_mark_eV": -8.8, "upper_mark_eV": -2.8}}, "states_at_the_fermi_level_per_eV_per_atom": 0.095, "mean_states_per_eV_per_atom_in_ranges_from_the_fermi_level": {"−1.5 to 0 eV": 0.23, "−0.3 to 0 eV": 0.13, "0 to 0.3 eV": 0.093, "0 to 1.5 eV": 0.46}, "shares_at_the_fermi_level_percent": {"Pt 5d": 76, "O 2p": 5, "Co 3d": 3, "the rest": 17}, "states_at_the_fermi_level_per_eV_per_atom_of_its_element": {"Co 3d": 0.01, "Pt 5d": 0.29, "O 2p": 0.009}}, "structure": {"cell": {"a": 2.825, "c": 17.808}, "sites": [["Co", "3a", 0, 0, 0], ["Pt", "3b", 0, 0, 0.5], ["O", "6c", 0, 0, 0.3879]], "relaxed_in": "r²SCAN+U (U = 2.3 eV on Co)", "starting_structure": "a calculated one from the Materials Project"}, "ground_state": {"method": "r²SCAN+U", "program": "our DFT code", "energy_above_hull_meV_per_atom": 0, "magnetic_order": "none"}, "notes_on_the_results": {"notes": ["Within 1.5 eV of the Fermi level the density of states, per eV and atom and averaged over about 0.1 eV, is highest (1.17) at the upper end of that range. Within 1.5 eV of the Fermi level it is lowest (0.090) at +0.05 eV.", "The remaining notes are on the crystal's structure and ground state.", "The crystal comes out as a metal with its U, which suits insulators: a U favours moments, and an order of charges or orbitals that would open a gap can be missed."]}, "run_times": {"this_property": ["Our DFT code, r²SCAN+U single point with density of states (4 atoms, 15×15×15 k-mesh, 27×27×27 k-mesh for the density of states): 17 s on 16 vCPUs (Intel Xeon)."]}}